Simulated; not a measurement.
{"material": "A free film of monoclinic (P2₁/c) HfO2 with (001) faces, 6 layers of cations thick, at its crystal's own lattice, with 1 × (NH3 taken up) on each face of the cell", "series": ["A free film of monoclinic (P2₁/c) HfO2 with (001) faces, 6 layers of cations thick, at its crystal's own lattice, with both faces ended alike. What changes is the ending.", "A free film of a compound in the phase monoclinic (P2₁/c) with (001) faces, 6 layers of cations thick, at its crystal's own lattice, with 1 × (NH3 taken up) on each face of the cell. What changes is the compound.", "A free film of monoclinic (P2₁/c) HfO2 with (001) faces, 6 layers of cations thick, at its crystal's own lattice, with n × (NH3 taken up) on each face of the cell. What changes is the number n.", "A free film of HfO2 with faces that come from the fluorite cube's {100}, 6 layers of cations thick, at its crystal's own lattice, with 1 × (NH3 taken up) on each face of the cell. What changes is the phase and its face."], "method": "Plane-wave PAW DFT in VASP 6.6.1, with static nuclei and a 600 eV cutoff, on a neutral periodic film of Hf12O24H6N2 with 14 Å of vacuum and a dipole correction. It was cut from the crystal's r²SCAN+rVV10 structure (indexed on a cell of 5.087, 5.183 and 5.249 Å at 90.0°, 99.3° and 90.0°), with a face of 5.087 × 5.183 Å at 90.0°. Energies are on a 2×2 k-mesh that is shifted off Γ. Levels are on a 2×2 one with Γ, which can miss a band's edge, and so are HSE06's energies, as differences from r²SCAN+rVV10's. One-shot HSE06 is HSE06's energy and levels on r²SCAN+rVV10's orbitals, without self-consistency. There is no vibrational energy, substrate or electrode. The learned potential PET-MAD, with an electrostatic term of ours, relaxed 483 arrangements of a face on 1 cut of the crystal, with the inside held, and then 48 whole films. It also relaxed 1 start made from the forms that like films take at another thickness or strain, in a smaller cell or in a like compound. With steps from PET-MAD, r²SCAN+rVV10 relaxed 4 structures, and this is the lowest that keeps the phase. The others ended +0.01, +0.10 and +0.10 eV from it. No larger cell was searched, and no other phase unless this film or a like one fell into it. Every atom was free, with no symmetry. The other functionals' values are single points on that structure and on its crystal's. By our own marks, a film keeps its phase if at most a twentieth of its middle layers' bonds break, as few are new, and as vectors they lie within 0.42 Å of the crystal's on average. A bond that moves by over 1.2 Å counts as broken.", "known_errors": ["r²SCAN+rVV10's adsorption energies of water, with no vibrations, against 10 heats measured on oxides' powders: 39% off on average (our mark is 25%), and 10 are too large in size; the changes between them are 59% off (mark 50%), and 26 of 33 go the right way. This missed our marks.", "r²SCAN+rVV10's adsorption energies of water and ammonia, with no vibrations, against 6 from thermal desorption off single faces of TiO2 and MgO: 24% off on average (our mark is 25%), and 5 are too large in size; the changes between them are 40% off (mark 50%), and 6 of 6 go the right way. This met our marks.", "r²SCAN+rVV10's surface energies with water, against 7 measured on powders: 62% off on average (our mark is 25%), and 0 are too large in size; the changes between them are 92% off (mark 50%), and 13 of 17 go the right way. This missed our marks.", "The crystals' ionisation energies in HSE06, one-shot or self-consistent, against 9 from photoemission on oxides and GaN: 7% off on average (our mark is 10%), and 3 are too large in size; the changes between them are 71% off (mark 50%), and 24 of 27 go the right way. This missed our marks.", "A search with twice the effort, from another seed, found a lower form, by over 0.02 J/m², in 3 of 34 films with an ending or moved ions that keep their phase. The largest gain was 0.09 J/m², or 8% of their mean surface energy.", "The records give the forms so found, but a film with no such start may have missed as much.", "With hydrogen on the faces, the levels depend on which of several nearly tied arrangements is lowest. In 33 of our first 94 watered films with several forms, those within 0.1 eV of each other differed by over 0.5 eV in the vacuum's step, and by up to 1.9 eV, or 30% of an ionisation energy.", "In PBEsol, Quantum ESPRESSO's energies for each area differ from VASP's by 1.1% on average, in 82 of our bare films.", "On average over the 348 of our bare HfO2 films that had both, one-shot HSE06 differs from self-consistent HSE06 by 0.3% in the energy for each area, +0.05 eV (+0.6%) in the ionisation energy and +0.13 eV (+2.5%) in the gap.", "Another code, our DFT code, with its own PAW files, puts the polar, antipolar and tetragonal crystals' r²SCAN+rVV10 energies over the monoclinic's within 2.1 meV per cation of VASP's, and within 3.5%."], "thickness_at_the_crystal's_density_nm": 1.55, "r²SCAN+rVV10_phase": "Of the 42 bonds that its middle has as cut, it has broken 0, and it has made 0 new. As vectors they lie 0.02 Å from the crystal's. The coordination there is 6.8. So it keeps its phase.", "energies": {"about": "The film's energy over that of its crystal and the gases, for the area of its two faces, so it's their mean. The cell takes up 2 NH3, as free molecules at 0 K.", "surface_energy_J_per_m2": {"r²SCAN+rVV10": 1.002, "r²SCAN": 0.877, "PBEsol": 0.761, "LDA": 0.716, "one-shot HSE06": 0.839, "HSE06": 0.834, "spread_as_percent_of_the_main_value": 29}, "the_compound's_usual_phase": "monoclinic (P2₁/c)", "the_film's_energy_over_that_phase's_crystal_and_the_gases_meV_per_cation": {"r²SCAN+rVV10": 274.9, "r²SCAN": 240.6, "PBEsol": 208.8, "LDA": 196.3, "one-shot HSE06": 230.1, "HSE06": 228.7}, "coverage": "3.79 × (NH3 taken up) per nm²", "energy_of_the_change_from_the_bare_film_eV": {"for": "each (NH3 taken up)", "r²SCAN+rVV10": -1.697, "r²SCAN": -1.464, "PBEsol": -1.543, "LDA": -2.094, "one-shot HSE06": -1.28, "HSE06": -1.28, "methods_agree_on_the_sign": "yes"}}, "r²SCAN+rVV10_stress": {"about": "The film's stress beyond its crystal's, as the mean of its two faces. It's positive where a face would shrink, and x is along the cell's first axis.", "surface_stress_N_per_m": {"xx": 0.68, "yy": 0.26, "xy": 0.93}}, "levels_eV": {"the_top's_vacuum_over_the_bottom's": {"r²SCAN+rVV10": -0.18, "r²SCAN": -0.18, "PBEsol": -0.15, "LDA": -0.15, "HSE06": -0.19}, "about_the_edges": "Against the vacuum beside each face. The film's own edges are its last filled and first empty levels, wherever in the film they lie. The crystal's edges are those of the bulk, placed by the mean potential at the middle layers' cations, so they leave out surface states and confinement.", "the_film's_own_edges": {"r²SCAN+rVV10": {"top": {"ionisation_energy": 5.9, "electron_affinity": 1.72}, "bottom": {"ionisation_energy": 6.07, "electron_affinity": 1.9}, "gap": 4.18}, "one-shot HSE06": {"top": {"ionisation_energy": 6.61, "electron_affinity": 1.25}, "bottom": {"ionisation_energy": 6.78, "electron_affinity": 1.43}, "gap": 5.35}, "HSE06": {"top": {"ionisation_energy": 6.57, "electron_affinity": 1.3}, "bottom": {"ionisation_energy": 6.76, "electron_affinity": 1.49}, "gap": 5.27}}, "the_crystal's_edges": {"r²SCAN+rVV10": {"top": {"ionisation_energy": 6.34, "electron_affinity": 1.79}, "bottom": {"ionisation_energy": 6.52, "electron_affinity": 1.97}, "gap": 4.55}, "one-shot HSE06": {"top": {"ionisation_energy": 7.08, "electron_affinity": 1.33}, "bottom": {"ionisation_energy": 7.26, "electron_affinity": 1.5}, "gap": 5.76}, "HSE06": {"top": {"ionisation_energy": 7.03, "electron_affinity": 1.37}, "bottom": {"ionisation_energy": 7.23, "electron_affinity": 1.57}, "gap": 5.66}}, "change_in_the_crystal's_ionisation_energy_from_the_bare_film_as_the_faces'_mean": {"r²SCAN+rVV10": -1.35, "one-shot HSE06": -1.35, "HSE06": -1.37, "methods_agree_on_the_sign": "yes"}}, "r²SCAN+rVV10_structure": {"about": "Coordinations are Hoppe's effective ones, with their weighted bond lengths. An anion's charge is Bader's, with its hydrogens'. A face's anions are those down to 1.2 Å under its outer layer of cations.", "space_group_within_0.05_A": "P1", "its_cut_leaves_two_like_faces": true, "the_crystal": {"coordination": 6.8, "bond_A": 2.125, "bader_charge_e": 2.65, "anions": ["4 O on 3 cations at 2.08 Å, -1.30 e", "4 O on 4 cations at 2.19 Å, -1.35 e"]}, "layers_of_cations_from_the_top": {"coordination": [6.1, 6.7, 6.8, 6.8, 6.7, 6.2], "bond_A": [2.12, 2.124, 2.125, 2.125, 2.123, 2.122], "bader_charge_e": [2.61, 2.65, 2.65, 2.65, 2.65, 2.6]}, "spacings_between_them_A": [2.576, 2.594, 2.595, 2.595, 2.599], "their_changes_from_the_crystal's_percent": [-0.5, 0.1, 0.2, 0.2, 0.4], "each_face's_anions_and_any_foreign_ones_inside": {"top": ["1 NH2 on 2 cations at 2.25 Å, -0.58 e", "1 O on 2 cations at 2.01 Å, -1.29 e", "1 O on 3 cations at 2.10 Å, -1.32 e", "1 OH on 2 cations at 2.16 Å, -0.69 e"], "bottom": ["1 NH2 on 2 cations at 2.25 Å, -0.58 e", "1 O on 2 cations at 2.00 Å, -1.26 e", "1 O on 3 cations at 2.11 Å, -1.32 e", "1 OH on 2 cations at 2.15 Å, -0.71 e"]}, "cell_A": [[5.087, 0.0, 0.0], [0.0, 5.183, 0.0], [0.0, 0.0, 31.5]], "fractional_positions": {"H": "0.3167 0.2102 0.7776; 0.5589 0.3936 0.7622; 0.1442 0.8968 0.7396; 0.1041 0.9999 0.2667; 0.6141 0.6032 0.2381; 0.8464 0.7969 0.2224", "N": "0.4262 0.2613 0.7520; 0.7438 0.7383 0.2483", "O": "0.2820 0.7612 0.7413; 0.9407 0.1421 0.7213; 0.8093 0.6466 0.6954; 0.4661 0.2397 0.6672; 0.3705 0.7565 0.6602; 0.0176 0.3406 0.6391; 0.8958 0.8427 0.6101; 0.5499 0.2602 0.5858; 0.4501 0.7421 0.5788; 0.0998 0.1589 0.5560; 0.9819 0.6592 0.5271; 0.6329 0.2413 0.5036; 0.5336 0.7588 0.4968; 0.1839 0.3399 0.4735; 0.0682 0.8388 0.4442; 0.7161 0.2581 0.4218; 0.6167 0.7405 0.4146; 0.2696 0.1601 0.3905; 0.1514 0.6628 0.3605; 0.7992 0.2473 0.3410; 0.7033 0.7611 0.3327; 0.3572 0.3543 0.3048; 0.2256 0.8614 0.2765; 0.8757 0.2374 0.2610", "Hf": "0.5945 0.9702 0.7095; 0.1545 0.4463 0.7016; 0.6752 0.5403 0.6309; 0.2405 0.0405 0.6166; 0.7562 0.9585 0.5483; 0.3252 0.4587 0.5345; 0.8409 0.5406 0.4659; 0.4109 0.0425 0.4521; 0.9278 0.9568 0.3839; 0.4884 0.4631 0.3695; 0.0000 0.5319 0.2980; 0.5933 0.0422 0.2903"}}, "run_times": ["a crystal's r²SCAN+rVV10 relaxation in VASP, with steps from PET-MAD (12 atoms): 473 s on 16 vCPUs (AMD EPYC).", "a search of the faces with the learned potential PET-MAD, 5 runs (36 to 44 atoms): 132 to 334 s each on 16 vCPUs (AMD EPYC, Intel Xeon).", "a film's r²SCAN+rVV10 relaxation in VASP, with steps from PET-MAD, 5 runs (36 to 44 atoms): 339 to 688 s each on 16 vCPUs (AMD EPYC).", "relaxations with the learned potential PET-MAD, 3 runs (36 to 44 atoms): 25 to 41 s each on 8 vCPUs (AMD EPYC, Intel Xeon).", "a film's single points in VASP, in r²SCAN+rVV10, r²SCAN, PBEsol and the LDA, with Bader's charges by critic2, 2 runs (36 to 44 atoms): 559 to 575 s each on 16 vCPUs (AMD EPYC, Intel Xeon).", "a film's one-shot HSE06 single point in VASP, after one in r²SCAN+rVV10, 2 runs (36 to 44 atoms): 265 to 305 s each on 16 vCPUs (AMD EPYC, Intel Xeon).", "a film's HSE06 single point in VASP, after one in r²SCAN+rVV10, 2 runs (36 to 44 atoms): 1,629 to 2,886 s each on 32 vCPUs (Intel Xeon).", "a crystal's single points in VASP, in r²SCAN+rVV10, r²SCAN, PBEsol and the LDA, with Bader's charges by critic2 (12 atoms): 188 s on 8 vCPUs (AMD EPYC).", "a crystal's one-shot HSE06 single point in VASP, after one in r²SCAN+rVV10, 2 runs (12 atoms): 135 to 137 s each on 8 vCPUs (AMD EPYC).", "a crystal's HSE06 single point in VASP, after one in r²SCAN+rVV10 (12 atoms): 495 s on 16 vCPUs (AMD EPYC).", "a crystal's single points in VASP, in r²SCAN+rVV10, r²SCAN, PBEsol and the LDA, with Bader's charges by critic2 (12 atoms): 176 s on 16 vCPUs (AMD EPYC).", "a crystal's HSE06 single point in VASP, after one in r²SCAN+rVV10 (12 atoms): 583 s on 32 vCPUs (AMD EPYC).", "a film's r²SCAN+rVV10 single point in VASP, as a triplet (36 atoms): 934 s on 16 vCPUs (AMD EPYC).", "a molecule's r²SCAN+rVV10 relaxation in VASP, and its single points in the other functionals (4 atoms): 344 s on 16 vCPUs (Intel Xeon)."]}